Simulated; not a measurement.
{"formula": "K2EuSiSe5", "space_group": "P2_1/c", "property": "the gap and the moments in HISS, a hybrid with two range separations", "method": {"name": "a middle-range hybrid, starting from the crystal as relaxed in r²SCAN+rVV10", "program": "our DFT code", "run_in": "HISS", "in_general": "HISS has exact exchange only at middle range (Lucero et al., 2012). Spin–orbit coupling and zero-point motion are left out. Allowing for those, in our tests it usually beat HSE06 in main-group semiconductors above 1.5 eV (tetrahedral ones mostly within 0.3), copper and silver halides, and wide-gap ionic crystals, though there it stays too narrow. Narrower gaps were too wide, and transition-metal oxides' by up to 3 eV. Our DFT code gives the levels and the moments, and our own scripts find the band edges among them.", "caveats": ["With divalent europium a hybrid's gap can depend on the code. In HSE06, on the same structures of 18 such crystals, VASP's gap was 6 to about 75% narrower than that of our DFT code, with a median of 13%. The difference was mostly about 0.2 eV, so it matters most in narrow gaps. Our DFT code is probably nearer to HSE06's own result, since its all-electron and PAW gaps agreed within 3% in three such crystals, though no independent code has confirmed that.", "The authors of HISS fitted its three parameters partly to the band gaps of a small set of solids, and this crystal may have been among them."]}, "notes": ["Our DFT code calculated the crystal as relaxed in r²SCAN+rVV10, with no atom moved and in its magnetic order, in HISS, which has exact exchange only at middle range, on PBE: at most 36%, where two electrons are 0.8 Å apart, and none where they meet or are far apart."], "structure": {"cell": {"a": 11.621, "b": 9.776, "c": 8.822, "beta": 91.28}, "sites": [["K", "4e", 0.0535, 0.1985, 0.0364], ["K", "4e", 0.196, 0.5555, 0.8681], ["Eu", "4e", 0.4855, 0.2308, 0.1004], ["Si", "4e", 0.2525, 0.02, 0.792], ["Se", "4e", 0.0739, 0.5141, 0.1941], ["Se", "4e", 0.2466, 0.6293, 0.496], ["Se", "4e", 0.2868, 0.2406, 0.8531], ["Se", "4e", 0.3997, 0.5393, 0.1376], ["Se", "4e", 0.4151, 0.5629, 0.6652]], "relaxed_in": "r²SCAN+rVV10", "starting_structure": "a measured one from the Crystallography Open Database"}, "values": {"band_gap_by_HISS_in_eV": 2.57, "excess_of_the_least_direct_gap_over_the_band_gap_by_HISS_in_eV": 0.03}, "notes_on_the_results": {"notes": ["Band gap (HISS): 2.57 eV, indirect, from a point near k = (0, 0.36, 0) to a point near k = (0.3, 0, 0.25). Both edges belong to the majority spin. The least direct gap within one spin is 2.60 eV, at a point near k = (0.3, 0, 0.25). r²SCAN+rVV10's own gap is 0.43 eV, and direct. Here k is in the reciprocal axes of the conventional cell. With divalent europium the gap in other hybrids depends on the code: VASP's is usually narrower than our DFT code's.", "Moments in HISS: Eu 6.91 (6.83 before) μB, with a net moment of 7.00 μB per formula unit."]}, "run_times": {"this_calculation": ["Our DFT code, HISS single point with band energies (36 atoms, 4 k-points, bands at 7 k-points, spin-polarised): 12 min on 32 vCPUs (AMD EPYC)."]}}